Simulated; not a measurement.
{"formula": "Zn2(TeO3)Br2", "space_group": "Pccn", "property": "a calculation that gave no result", "of": {"calculation": "a search for hops in a learned potential", "settings": {"ion": "Br", "by": "interstitial"}}, "method": {"name": "a search for hops in a learned potential, for the crystal as relaxed in r²SCAN+rVV10", "program": "UPET 0.3.1, and the DFT code"}, "notes": ["The remaining notes are on the crystal's structure and ground state.", "The gap in r²SCAN+rVV10 is typically 20 to 30% too narrow, by our tests.", "With spin–orbit coupling a gap in r²SCAN+rVV10 is usually too narrow, so it needn't be nearer the real one than the gap without."], "caution": "The crystal's structure or ground state is in some doubt; see the notes after the results.", "structure": {"cell": {"a": 10.487, "b": 15.97, "c": 7.647}, "sites": [["Zn", "8e", 0.0089, 0.1078, 0.1591], ["Zn", "8e", 0.2361, 0.0237, 0.3998], ["Te", "8e", 0.0286, 0.0945, 0.7104], ["Br", "8e", 0.0877, 0.2122, 0.3471], ["Br", "8e", 0.2078, 0.6287, 0.4423], ["O", "8e", 0.0575, 0.0108, 0.3065], ["O", "8e", 0.0893, 0.0778, 0.94], ["O", "8e", 0.1895, 0.0535, 0.6447]], "relaxed_in": "r²SCAN+rVV10", "starting_structure": "a measured one from the Crystallography Open Database"}, "ground_state": {"method": "r²SCAN+rVV10", "program": "dft", "energy_above_hull_meV_per_atom": 0, "magnetic_order": "none"}, "notes_on_the_results": {"notes": ["No barrier is given for interstitial Br, since the learned potential PET-MAD lets the extra Br bond to another, as a neutral atom would and an ion wouldn't, so it may have missed the ion's own hops. So DFT had no sound path to calculate. The search ran in the learned potential PET-MAD, in a supercell of 128 atoms that repeats every 13.0 Å, with the crystal's lattice held. The interstitial and its saddles were then relaxed again in a cell of 256 atoms (15.3 Å), whose energies are given. The potential has no notion of charge. The interstitial can rest in several forms. Form A is spread out, with 3 Br atoms off their sites in place of 2, whose sites span 3.61 Å. Form B, which is 0.11 eV higher, is at (0.25, 0.25, 0.34), with 6 O at 3.37 to 3.91 Å, 2 Te at 3.69 Å, 6 Zn at 3.70 to 4.20 Å and 2 Br at 2.57 Å. Form C, which is 0.36 eV higher, is a pair of Br atoms 2.48 Å apart that share one Br2 site. Form D, which is 0.44 eV higher, is at (0.75, 0.25, 0.05), with 2 Br at 2.51 Å. Form E, which is 0.46 eV higher, is at (0.10, 0.68, 0.29), with 1 Zn at 2.64 Å, 2 O at 3.38 to 3.46 Å and 2 Br at 2.45 to 2.83 Å (1 atom of Zn has moved 1.1 Å). Form F is 0.49 eV higher, G is 0.57 eV higher and H is 0.69 eV higher. Energies are counted from the interstitial's lowest form. The interstitial's lowest hops are one from form A to form B, in which 3 atoms move together, by 1.64, 1.13 and 0.91 Å, with its saddle at 0.37 eV in the smaller cell; one from form A to form A, in which 3 atoms move together, by 1.68, 0.76 and 0.76 Å, at 0.39 eV in the smaller cell; one from form A to form B, in which 3 atoms move together, by 3.18, 1.64 and 0.91 Å, at 0.43 eV; one from form A to form A, in which 5 atoms move, but not in step, by 3.85, 1.64, 1.64, 0.91 and 0.91 Å, at 0.44 eV; one from form A to form E, in which 4 atoms move together, by 3.61, 2.32, 1.64 and 0.91 Å, at 0.46 eV. A saddle that is given only for the smaller cell couldn't be followed into the larger. Of 160 candidate hops, 42 were followed to a saddle. As the potential relaxes them, without DFT, the hops that it followed to a saddle cross the crystal along c at 0.43 eV. That figure doesn't count as a value. Every barrier, place, length and energy here, but the perfect crystal's, comes from structures that the learned potential relaxed and DFT didn't. In the supercell the potential has 0.43 eV for the saddle that limits its own easiest path, and on the same structures, with no atom moved, a second potential, PET-OMat, has 0.37 eV.", "The remaining notes are on the crystal's structure and ground state.", "The ground state's band edges weren't searched for again with spin–orbit coupling, so its gap with that may be too wide."]}, "run_times": {"this_calculation": ["The learned potential PET-MAD, relaxations and nudged elastic bands for an interstitial's hops, then single points of the smaller cell in PET-OMat (129 atoms, at least 42 paths, minima and saddles relaxed again with 257 atoms): 4.5 h on 16 vCPUs (Intel Xeon)."]}}